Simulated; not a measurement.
{"formula": "BaAg2O2", "space_group": "I4_1/amd", "property": "point defect", "of": {"defect": "Ba vacancy"}, "method": {"name": "r²SCAN supercell at one k-point, searched from several starting structures in PBEsol, corrected for its size, and set against HSE06's band edges", "program": "VASP 6.6.1, with our DFT code for the band edges and the permittivity, and pydefect 0.10.1 for the correction"}, "notes": ["Charges from +2 to −2 were calculated, in a supercell of 50 atoms whose images lie 10.7 Å apart. There, at one mean-value k-point, away from Γ, VASP relaxed 13 defect structures with PBEsol, and then, with r²SCAN, the best at each charge that the defect held. A relaxation stops, often at its first step in the second functional, once it is predicted to gain under 4 meV more in the first or 8 meV in the second, and that gain is counted. One that runs out of steps may have up to 50 meV left. The size correction (after Kumagai and Oba) uses a static permittivity of 10.4 to 19.9 by axis.", "The remaining notes are on the crystal's structure and ground state.", "r²SCAN puts Cu's and Ag's filled d levels too high, so such a compound's gap is typically 0.8 to 1.5 eV too narrow, and can close."], "caution": "Some of these results are doubtful; see the notes after them.", "values": {"stable_charges": null, "transition_levels": null, "formation_energy_with_fermi_level_at_valence_band_top_eV": null, "formation_energy_with_fermi_level_in_mid_gap_eV": null}, "structure": {"origin_choice": 2, "cell": {"a": 5.856, "c": 10.813}, "sites": [["Ag", "8c", 0, 0, 0], ["Ba", "4b", 0, 0.25, 0.375], ["O", "8e", 0, 0.25, 0.1363]], "relaxed_in": "r²SCAN", "starting_structure": "a calculated one from the Materials Project"}, "ground_state": {"method": "r²SCAN", "program": "our DFT code", "energy_above_hull_meV_per_atom": 17, "magnetic_order": "none"}, "notes_on_the_results": {"notes": ["The band edges are HSE06's, by our DFT code, 3.1 eV apart. Aligned by the mean electrostatic potential, HSE06's valence-band top lies 0.65 eV below r²SCAN's, and its conduction-band bottom 0.27 eV above r²SCAN's, whose gap is 2.13 eV with the supercell's settings. Unless it is said below, a deep level stays put while those edges move, so its depth changes by that edge's shift.", "The defect's levels aren't settled, since at a charge of +1 the whole cell rearranged. Started from the same rearrangement, the perfect supercell gains nothing that matters in PBEsol, so the rearrangement is the defect's own, and reaches too far for this cell.", "The study goes on without counting those runs of the defect, so none of the numbers below is settled. That leaves no calculated state at a charge of +1, though one there may be stable. It may lie far lower, so any formation energy below may be far too high, and any charge beyond those that were calculated is a guess. As the Fermi level rises through the gap, the defect's charge goes from 0 to −1, then −2. (0/−1) isn't settled: at a charge of 0, a further hole may well be held like the one before it, but this method can't show by how much. (−1/−2) isn't settled: at a charge of −1, the search for a trapped hole found only one that has at most a quarter of its orbital on any one atom, and whose depth this method can't give. Such a carrier can still be a small polaron that one atom shares with its neighbours. By r²SCAN or r²SCAN+rVV10, with the self-interaction taken out, most that we examined had over two thirds of their orbital on seven atoms. It isn't known whether the defect can turn positive.", "At a charge of −2, its 6 nearest O (at first 2.58 to 2.93 Å away) move by 0.2 to 0.5 Å outwards.", "Formation energy, not settled: 0.16 eV with the Fermi level in mid-gap (2.95 eV or less at the valence-band top and −2.89 eV at the conduction-band bottom), with a chemical potential, counted from the element at 0 K, of −5.09 eV for Ba, in equilibrium with elemental Ag, solid BaAgO₂ from the Materials Project and solid Ba₂AgO₃ (structure by analogy). By these energies the crystal can't form from O₂ at 1000 K and 1 bar (−1.10 eV for O), so, of the growths that its competing phases allow, the one that needs the least of that gas is taken, whether or not it is the best. Where the energy is below zero, the defect would form until it had moved the Fermi level. These energies put the crystal 17 meV per atom above its competing phases of other formulas, which is within the functional's error, so it is taken as level with them, which narrows the chemical potentials' range or fixes them.", "At a charge of +1 at least one starting structure didn't settle, or rearranged the whole cell, and is left out. At a charge of 0 or above, the vacancy's holes can bond the anions around it in many ways. So further starting structures brought those anions together, or moved one towards the empty site. The most promising new structures, if any, were also relaxed in r²SCAN, and count where it finds them clearly lower. A still lower one isn't ruled out.", "These further numbers aren't settled. At a charge of −1 the search for a trapped hole found one that is bound by 0.45 eV, but only 25% of it lies on its leading atom. The distortion that traps the hole costs 0.47 eV, so that its light would peak at 2.14 eV."], "on_the_method": {"known_error": "This sort of defect wasn't checked systematically, but donors' levels deeper than 0.1 eV were 0.4 eV from measured ones on average, and anion vacancies' 0.6 eV; formation energies were 0.5 eV off for Schottky and Frenkel pairs, nearly all in halides, and a like calculation of neutral oxygen vacancies was 0.8 eV off."}}, "run_times": {"this_property": ["Our DFT code, r²SCAN single point (10 atoms, 75 k-points): 5 s on 4 vCPUs (Intel Xeon Platinum 8488C).", "Our DFT code, HSE06 single point (10 atoms, 75 k-points): 20 s on 16 vCPUs (AMD EPYC).", "Our DFT code, r²SCAN single point with band energies (10 atoms, 5×5×5 k-mesh, bands at 4 k-points): 8 s on 4 vCPUs (AMD EPYC).", "Our DFT code, r²SCAN DFPT Γ-point phonons, permittivity and Born charges with their ground state (10 atoms, 75 k-points, further k-points of its own for the field's response): 18 s on 16 vCPUs (AMD EPYC).", "pydefect, finite-size charge corrections, 14 runs: 2 to 3 s each on 4 vCPUs, summing to 33 s.", "Its runs, timed or not, include those on the perfect crystal, and any on an element, but not those behind its hull of competing phases."]}}